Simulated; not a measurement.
{"series": "Reduction of M(VI) with 3 × fluoride, at a net charge of 0, to M(V), with no proton", "what_changes": "the element M", "about": "These values are gathered from the members' own records, and the series may have further members that aren't given here. A pair of members is compared in the methods that have both. The methods disagree on it if two put it in opposite orders, each by more than any stated margin, and it's otherwise too close to tell if one is within that margin. Signs are counted likewise. A percentage is null where the mean size is within the margin. Agreement between methods doesn't show that they're right.", "quantities": [{"quantity": "standard potential against the hydrogen electrode, in V, with 12 outer waters", "methods_and_checks": ["Single points in def2-TZVPD and SMD water, with any CCSD(T) in a local approximation (DLPNO) and near its basis limit, on B3LYP-D4's structures and vibrations of the lowest forms that a learned potential proposed, at 25 °C. Any CCSD(T) has ωB97M-V's outer waters. All methods share their arrangements, which scatter by about 6 kJ/mol a solute, so small differences between members may be chance. Against 76 potentials that were measured, or follow from measured constants, ωB97M-V's values with 12 outer waters were 0.20 V off on average (34% of their mean size), with a mean error of +0.12. The other methods' average misses were: PBE0-D3(BJ) 0.19, r²SCAN-D4 0.31, CCSD(T) 0.08 (on 12). Between like-charged cases that differ only in the ion or the ligand, the 104 changes were off by 35% of their measured mean size, and 96% of the 83 of 0.2 V or more had the right sign. Within one oxidation state, the 46 changes were off by 14% of their measured mean size, and 100% of the 35 of 0.2 V or more had the right sign. The check of ωB97M-V, whose marks were 0.3 V, 50% and 85%, was passed."], "members": [{"member": "Mo", "note": "[MoOF₃(OH)(H₂O)] + e⁻ ⇌ [MoOF₃(OH)(H₂O)]⁻. Its record lists a doubt.", "ωB97M-V": 0.88, "PBE0-D3(BJ)": 0.73, "r²SCAN-D4": 0.34}, {"member": "W", "note": "[WOF₃(OH)(H₂O)] + e⁻ ⇌ [WOF₃(OH)(H₂O)]⁻.", "ωB97M-V": -0.28, "PBE0-D3(BJ)": -0.42, "r²SCAN-D4": -0.69}], "agreement": {"margin": 0.05, "all methods": {"on_each_member's_sign": {"agree": 2, "disagree": 0}, "on_each_pair's_order": {"agree": 1, "disagree": 0}}, "PBE0-D3(BJ) against ωB97M-V": {"on_each_member's_sign": {"agree": 2, "disagree": 0}, "on_each_pair's_order": {"agree": 1, "disagree": 0}, "mean_difference": -0.145, "mean_absolute_difference_as_percent_of_the_mean_size": 25.0, "mean_absolute_difference_in_changes_between_members_as_percent_of_their_mean_size": 0.9}, "r²SCAN-D4 against ωB97M-V": {"on_each_member's_sign": {"agree": 2, "disagree": 0}, "on_each_pair's_order": {"agree": 1, "disagree": 0}, "mean_difference": -0.475, "mean_absolute_difference_as_percent_of_the_mean_size": 81.9, "mean_absolute_difference_in_changes_between_members_as_percent_of_their_mean_size": 11.2}}}, {"quantity": "standard potential against the hydrogen electrode, in V, with no outer waters", "methods_and_checks": ["Single points in def2-TZVPD and SMD water, with any CCSD(T) in a local approximation (DLPNO) and near its basis limit, on B3LYP-D4's structures and vibrations of the lowest forms that a learned potential proposed, at 25 °C. Each species' form was chosen by ωB97M-V, allowing for outer waters, and so needn't be its lowest without them, or in another method. Against 76 potentials that were measured, or follow from measured constants, ωB97M-V's values with no outer waters were 0.47 V off on average (83% of their mean size), with a mean error of +0.43. The other methods' average misses were: PBE0-D3(BJ) 0.36, r²SCAN-D4 0.27, LC-ωPBE-D3(BJ) 0.44, CCSD(T) 0.29 (on 12). Between like-charged cases that differ only in the ion or the ligand, the 104 changes were off by 29% of their measured mean size, and 99% of the 83 of 0.2 V or more had the right sign. Within one oxidation state, the 46 changes were off by 18% of their measured mean size, and 100% of the 35 of 0.2 V or more had the right sign. The check of ωB97M-V, whose marks were 0.3 V, 50% and 85%, was missed."], "members": [{"member": "Mo", "note": "[MoOF₃(OH)(H₂O)] + e⁻ ⇌ [MoOF₃(OH)(H₂O)]⁻. Its record lists a doubt.", "ωB97M-V": 0.89, "PBE0-D3(BJ)": 0.58, "r²SCAN-D4": 0.2, "LC-ωPBE-D3(BJ)": 0.8}, {"member": "W", "note": "[WOF₃(OH)(H₂O)] + e⁻ ⇌ [WOF₃(OH)(H₂O)]⁻.", "ωB97M-V": -0.11, "PBE0-D3(BJ)": -0.37, "r²SCAN-D4": -0.65, "LC-ωPBE-D3(BJ)": -0.21}], "agreement": {"margin": 0.05, "all methods": {"on_each_member's_sign": {"agree": 2, "disagree": 0}, "on_each_pair's_order": {"agree": 1, "disagree": 0}}, "PBE0-D3(BJ) against ωB97M-V": {"on_each_member's_sign": {"agree": 2, "disagree": 0}, "on_each_pair's_order": {"agree": 1, "disagree": 0}, "mean_difference": -0.285, "mean_absolute_difference_as_percent_of_the_mean_size": 57.0, "mean_absolute_difference_in_changes_between_members_as_percent_of_their_mean_size": 5.0}, "r²SCAN-D4 against ωB97M-V": {"on_each_member's_sign": {"agree": 2, "disagree": 0}, "on_each_pair's_order": {"agree": 1, "disagree": 0}, "mean_difference": -0.615, "mean_absolute_difference_as_percent_of_the_mean_size": 123.0, "mean_absolute_difference_in_changes_between_members_as_percent_of_their_mean_size": 15.0}, "LC-ωPBE-D3(BJ) against ωB97M-V": {"on_each_member's_sign": {"agree": 2, "disagree": 0}, "on_each_pair's_order": {"agree": 1, "disagree": 0}, "mean_difference": -0.095, "mean_absolute_difference_as_percent_of_the_mean_size": 19.0, "mean_absolute_difference_in_changes_between_members_as_percent_of_their_mean_size": 1.0}}}]}